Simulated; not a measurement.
{"formula": "AlSiCN", "space_group": "P3m1", "property": "elastic stiffness", "method": {"name": "r²SCAN, from the stresses under strains of about 1% with the atoms relaxed, at 0 K", "program": "dft", "known_error": "In our tests of r²SCAN on semiconductors and insulators without moments, the bulk modulus was typically 6% from the measured one (167 crystals), and the shear modulus 4%, mostly too high (57)."}, "notes": ["The constants are the independent ones, in Voigt's notation, with x along a and y in the plane of a and b.", "The first three moduli are a polycrystal's, as Hill's means of Reuss's and Voigt's bounds, and they give the sound speeds and the Debye temperature. The hydrostatic bulk modulus is a single crystal's, in the limit of zero pressure. The minimum conductivity is Cahill's estimate of what vibrations alone would carry in the same solid fully disordered, at high temperature, and isn't the crystal's.", "An elastically stable crystal can still have unstable vibrations.", "The remaining notes are on the crystal's structure and ground state.", "The gap in r²SCAN is typically 20 to 30% too narrow, by our tests."], "structure": {"cell": {"a": 3.091, "c": 5.022}, "sites": [["Al", "1a", 0, 0, 0], ["Si", "1b", "1/3", "2/3", 0.4894], ["C", "1a", 0, 0, 0.6011], ["N", "1b", "1/3", "2/3", 0.1293]], "relaxed_in": "r²SCAN", "starting_structure": "a calculated one from the Materials Project"}, "values": {"bulk_modulus_GPa": 217, "shear_modulus_GPa": 157, "young_modulus_GPa": 380, "poisson_ratio": 0.21, "elastically_stable": true, "elastic_constants_GPa": {"C11": 469, "C12": 119, "C13": 80.3, "C33": 457, "C44": 127, "C14": -7.1}, "density_g_per_cm3": 3.24, "hydrostatic_bulk_modulus_GPa": 217, "bulk_modulus_bounds_GPa": [217, 217], "shear_modulus_bounds_GPa": [155, 160], "universal_anisotropy_index": 0.18, "bulk_over_shear_modulus": 1.38, "young_moduli_along_x_y_z_GPa": [430, 430, 435], "linear_compressibilities_along_x_y_z_per_TPa": [1.47, 1.47, 1.67], "longitudinal_sound_speed_km_per_s": 11.5, "transverse_sound_speed_km_per_s": 6.97, "mean_sound_speed_km_per_s": 7.7, "debye_temperature_K": 1050, "minimum_lattice_thermal_conductivity_W_per_m_K": 3.0}, "ground_state": {"method": "r²SCAN", "program": "dft", "energy_above_hull_meV_per_atom": 38, "magnetic_order": "none"}, "run_times": {"this_property": ["r²SCAN relaxation in a fixed cell for the elastic constants, 4 runs (4 atoms, 450 k-points): from 11 s (4 steps) to 15 s (5 steps) on 4 vCPUs (AMD EPYC), summing to 51 s."]}}